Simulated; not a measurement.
{"formula": "Sn3GeTe4", "space_group": "R3m", "property": "surface energy and band edges", "of": {"face": "(2 1 -3 1)", "terminations": ["SnGeTe, with Te at 0.13 Å beneath it as cut", "Sn2Te2, with Te at 1.28 Å beneath it as cut"]}, "method": {"name": "r²SCAN+rVV10 on a slab", "program": "dft"}, "notes": ["The cut breaks 10.1 Sn–Te (3.05 to 3.26 Å) and 1.1 Ge–Te (2.84 Å) bonds per nm², for the two new faces together.", "The slab's two sides differ, so its energy and stress are their means, and any pair of numbers is in the order of the terminations.", "The slab is bare and stoichiometric. A learned potential (PET-OMat) chose its cut.", "The values leave out spin–orbit coupling.", "The remaining notes are on the crystal's structure and ground state.", "The ground state's two gaps alone don't show whether spin–orbit coupling has inverted the bands.", "With spin–orbit coupling a gap in r²SCAN+rVV10 is usually too narrow, unless the bands are inverted, so it needn't be nearer the real one than the gap without."], "caution": "Some of these results are doubtful; see the notes after them.", "structure": {"cell": {"a": 8.819, "c": 11.111}, "sites": [["Sn", "9b", 0.1669, 0.8331, 0], ["Ge", "3a", 0, 0, 0.6442], ["Te", "3a", 0, 0, 0.1822], ["Te", "9b", 0.1613, 0.8387, 0.518]], "relaxed_in": "r²SCAN+rVV10", "starting_structure": "an ordered model of a disordered alloy, made by putting other elements into a structure from the Materials Project or the Crystallography Open Database and relaxing it with the learned potential PET-OMat", "slab": {"atoms": 48, "thickness_A": 16.8, "surface_cell": {"a": 6.3, "b": 14.19, "gamma": 88.5}}}, "values": {"mean_surface_energy_J_per_m2": null, "ionisation_energy_eV": null, "electron_affinity_eV": null}, "ground_state": {"method": "r²SCAN+rVV10", "program": "dft", "energy_above_hull_meV_per_atom": 19, "magnetic_order": "none"}, "notes_on_the_results": {"notes": ["As cut, the slab has an electric field inside, from a polar cut or from charge that passes between its sides, and it wasn't relaxed. Another termination of this face needn't have one. Such a field tilts a slab's levels, and makes its energy depend on its thickness. So its figures are unreliable, and none is given as a value.", "The remaining notes are on the crystal's structure and ground state.", "In r²SCAN+rVV10, a gap as narrow as this crystal's is often half the real one, or less."], "on_the_method": {"known_error": "None applies, since it gives no value."}}, "run_times": {"this_property": ["The learned potential PET-OMat, first guess at the structure, which DFT may not use (8 atoms): 11 s on 4 vCPUs (Intel Xeon).", "The learned potential PET-OMat, screening and relaxations of candidate slabs, 5 runs (at most 128 atoms): from 35 s (1 face) to 2.5 min (12 faces) on 16 vCPUs, summing to 5.9 min.", "r²SCAN+rVV10 single point, 20 runs: from 24 s (8 atoms, 891 k-points) to 3.1 min (48 atoms, 36 k-points, cell with vacuum) on 16 vCPUs (AMD EPYC), summing to 23 min.", "r²SCAN+rVV10 single point, 7 runs: from 19 s (8 atoms, 130 k-points) to 41 s (24 atoms, 6 k-points, cell with vacuum) on 4 vCPUs, summing to 3.6 min.", "r²SCAN+rVV10 relaxation in a fixed cell, 4 runs (12 k-points, cell with vacuum): from 47 s (24 atoms, 5 steps) to 97 s (40 atoms, 8 steps) on 16 vCPUs (AMD EPYC), summing to 4.5 min.", "r²SCAN+rVV10 single point with band energies, 2 runs (40 atoms, 20 k-points, bands at 20 k-points, cell with vacuum): 1.9 to 2.0 min each on 16 vCPUs (AMD EPYC).", "r²SCAN+rVV10 single point with band energies, 2 runs (8 atoms, bands at 1 k-point): 7 s (54 k-points) and 7 s (108 k-points) on 4 vCPUs (AMD EPYC).", "HSE06 single point with band energies, 3 runs (8 atoms, 54 k-points): from 27 s (bands at 3 k-points) to 33 s (bands at 2 k-points) on 16 vCPUs (AMD EPYC), summing to 87 s.", "HSE06 single point, 2 runs (24 atoms, 6 k-points, cell with vacuum): 8.9 to 9.1 min each on 16 vCPUs (AMD EPYC).", "Together these used 15 vCPU-hours.", "These runs were for 10 cuts of its faces together."]}}